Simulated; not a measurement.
{"material": "amorphous SiO₂/largely crystalline HfO₂ with an oxide layer of 75% Sn and 25% La", "family": "dipole layers between amorphous silica and largely crystalline hafnia", "design": {"dopant": "Sn", "codopant": "La", "share": 25}, "added_cations_1e14_per_cm2": {"La": 1.81, "Sn": 5.44}, "method": "Learned potentials made this structure. NEP89 quenched the two films, and PET-MAD relaxed them, and then, with every mass set to 25 u, melted the middle of the stack at 5000 K, held it at 3200 K for 4.5 ps, cooled it to 1400 K in 9 ps and then to 100 K, and relaxed it. r²SCAN at 500 eV (PAW, Γ point, dipole correction) then relaxed it for up to 12 steps, towards 0.12 eV/Å. Atoms tagged 0 stayed where the potentials put them, and those tagged 2 moved as one body. The undoped stacks' and crystalline oxides' values were calculated beforehand in the DFT code, with the same PAW files. A threshold shift is the vacuum step of a blank, which is the same stack with a layer of HfO₂, less this stack's.", "check_against_measurements": "This method missed its check: for six elements, differences between mean shifts were 0.32 V off, where 0.25 was allowed and predicting no change gives 0.44. That supports a large change's direction, and not its size. The other quantities are unchecked. No measured shift was compared for Sn.", "limits": "There is no silicon channel, gate metal or fixed charge, and the layer was put at the interface by hand. The potentials have no explicit long-range electrostatics. PET-MAD's energies favour large dipoles more than r²SCAN's do, so it probably exaggerates differences between layers. The slab's free faces can set its gap. The melt's height is fixed by an assumed volume for each oxide, which the added thickness mostly repeats.", "note": "This is one small glass. Its step scatters from glass to glass by 0.6 to 1.2 V, depending on the layer, so only the mean of many is a prediction. A state's shares are as the DFT code divides it among the atoms, and another division would give other shares.", "zero_of_the_shifts": "The blank only adds HfO₂ to HfO₂, which should shift nothing, yet its vacuum step lies 0.26 ± 0.05 V from that of the stack with no layer, for an unknown cause. So the zero of these shifts is unsure by about that much, and those from the blank were mostly more negative than the measured ones. This layer's mean shift is negative from the blank and positive from the stack with no layer, so the calculation doesn't show which way it moves a threshold.", "threshold_shift_of_all_cells_V": {"mean": -0.218, "standard_error": 0.074, "cells": 124, "mean_from_the_stack_with_no_layer": 0.048}, "r2SCAN": {"vacuum_step_hafnia_less_silica_eV": -0.759, "slab_gap_eV": 2.457, "highest_filled_state_shares": {"O": 0.94, "Si": 0.0, "Hf": 0.02, "Sn": 0.01, "La": 0.03}, "lowest_empty_state_shares": {"O": 0.54, "Si": 0.03, "Hf": 0.04, "Sn": 0.39, "La": 0.0}, "threshold_shift_V": -1.24, "largest_force_left_eV_per_angstrom": 2.212, "dopants": {"La": {"effective_coordination_number": 5.72, "oxygen_bond_angstrom": 2.413, "share_of_its_oxygens_on_Si": 0.0, "share_of_its_oxygens_on_Hf": 0.75}, "Sn": {"effective_coordination_number": 4.26, "oxygen_bond_angstrom": 1.994, "share_of_its_oxygens_on_Si": 0.35, "share_of_its_oxygens_on_Hf": 0.57}}, "Si_O_Si_bridges": 43, "oxygens_on_one_Si": 10, "O_O_bonds": 1}, "HSE06_on_that_structure": {"vacuum_step_hafnia_less_silica_eV": -0.788, "slab_gap_eV": 3.503}, "structure_from_the_learned_potentials": {"cell_angstrom": [10.5, 10.5, 29.0], "elements": "O O O O Si O O Si O O O Si O O Si O O Si O O O O O O O O O O Si O Si O Si O O Si O Si O O O O Si O Si O O Si O O Si Si Si O O Si O O O O O Si Si O Si Si O Si Si Si O O O O O O O O O O O Hf Hf O Hf Hf O O O O O O O O O O O O O Hf O Hf O Hf O O O Hf O O O O Hf O O O O O Hf O Hf O Hf Hf Hf Hf Hf Hf Hf Hf O O O Hf Hf O O Hf O O O Hf O Hf O O O Sn Sn O Sn O Sn O Sn O O La O Sn O La O O O O O", "tags": "10111101010011110011001101001001100010001001010101010111000000010100100111211111222121211122212122222212121112221111221211211111212212222222111211111111111111111111111", "positions_angstrom": [[1.046, 1.584, 14.258], [8.316, 8.392, 5.222], [10.384, 1.877, 18.269], [2.992, 2.174, 12.613], [1.448, 1.7, 12.747], [8.919, 1.451, 10.786], [6.318, 6.711, 5.044], [8.5, 0.121, 14.897], [1.421, 1.264, 5.298], [6.637, 0.537, 9.845], [6.534, 1.057, 5.723], [5.37, 5.598, 5.735], [4.27, 1.564, 9.908], [4.358, 5.108, 9.348], [8.598, 8.695, 11.275], [0.051, 7.379, 16.15], [9.181, 1.003, 5.364], [1.27, 0.757, 8.595], [8.174, 7.294, 12.004], [0.938, 1.931, 9.634], [0.269, 9.429, 5.498], [5.67, 9.144, 5.53], [8.345, 4.603, 12.387], [3.288, 7.455, 8.875], [2.613, 5.385, 7.339], [6.66, 5.603, 10.617], [7.86, 4.992, 7.9], [8.038, 2.604, 7.08], [5.071, 5.506, 10.764], [3.978, 0.631, 5.499], [2.709, 4.539, 5.954], [9.12, 5.991, 10.023], [3.655, 8.099, 10.331], [3.137, 3.019, 6.252], [5.168, 0.045, 7.796], [8.206, 8.943, 8.123], [1.936, 5.736, 14.888], [0.126, 0.5, 5.881], [1.202, 4.577, 5.362], [2.591, 0.856, 7.668], [1.334, 0.253, 11.986], [9.595, 8.329, 7.544], [6.825, 8.054, 5.805], [4.501, 6.986, 11.16], [2.78, 1.459, 6.167], [1.261, 9.89, 9.452], [8.992, 4.563, 5.56], [8.114, 5.782, 11.328], [10.44, 6.802, 5.57], [6.468, 1.836, 12.075], [10.389, 5.257, 6.043], [1.129, 9.493, 11.032], [3.793, 6.082, 8.179], [10.209, 8.815, 11.362], [9.518, 3.604, 9.601], [7.461, 0.866, 11.204], [3.939, 5.173, 5.067], [8.042, 10.459, 7.557], [7.034, 8.044, 7.434], [0.086, 0.824, 7.494], [4.993, 6.322, 7.136], [9.786, 8.22, 5.929], [7.77, 4.099, 6.55], [8.182, 8.742, 9.701], [9.235, 4.966, 8.769], [5.114, 0.277, 9.386], [6.305, 4.276, 5.892], [5.329, 0.082, 6.173], [10.167, 2.461, 10.519], [7.97, 1.132, 6.445], [10.423, 5.112, 7.677], [2.331, 8.403, 11.226], [7.716, 7.142, 16.622], [9.999, 3.61, 20.29], [5.795, 7.072, 23.902], [9.856, 6.962, 20.139], [4.896, 8.422, 18.107], [10.006, 0.102, 20.316], [4.701, 3.47, 20.349], [7.693, 8.915, 18.521], [8.558, 1.821, 22.14], [1.838, 8.818, 23.528], [4.424, 0.069, 22.429], [9.724, 0.122, 16.077], [9.672, 3.571, 22.429], [8.754, 3.502, 18.665], [5.836, 5.315, 21.946], [1.998, 5.718, 17.895], [2.454, 8.739, 15.257], [7.033, 0.242, 15.579], [8.237, 7.067, 23.954], [2.985, 0.068, 23.953], [3.309, 5.319, 22.141], [10.034, 5.168, 18.1], [0.544, 7.07, 23.9], [1.794, 0.446, 16.807], [5.795, 3.568, 23.904], [0.588, 8.817, 21.943], [2.986, 3.568, 23.956], [1.837, 5.318, 23.528], [8.237, 0.068, 23.953], [7.09, 8.817, 23.53], [4.551, 7.306, 20.392], [1.838, 1.816, 23.529], [1.936, 7.086, 20.128], [0.586, 5.319, 21.942], [4.762, 0.057, 20.386], [1.039, 8.97, 19.841], [8.74, 9.115, 14.242], [3.308, 1.82, 22.14], [8.56, 8.818, 22.139], [8.557, 5.32, 22.138], [0.599, 5.164, 16.211], [8.011, 1.806, 17.778], [2.263, 8.637, 18.075], [6.958, 6.948, 19.884], [8.236, 3.57, 23.956], [5.836, 1.81, 21.946], [3.488, 7.087, 18.726], [0.585, 1.81, 21.944], [6.08, 4.979, 19.72], [7.374, 0.278, 20.126], [7.088, 1.817, 23.53], [5.988, 8.953, 19.734], [8.425, 6.981, 18.537], [0.842, 5.376, 19.702], [1.012, 1.845, 19.936], [8.758, 0.091, 18.682], [4.423, 3.57, 22.433], [5.944, 1.734, 19.793], [2.986, 7.068, 23.954], [5.836, 8.816, 21.946], [10.237, 9.104, 18.271], [9.674, 0.069, 22.427], [7.089, 5.318, 23.531], [3.308, 8.818, 22.139], [0.545, 3.57, 23.898], [4.424, 7.07, 22.43], [5.796, 0.07, 23.902], [0.545, 0.069, 23.9], [1.658, 3.448, 16.446], [8.543, 3.506, 14.189], [7.593, 5.103, 18.338], [9.674, 7.069, 22.427], [9.729, 3.366, 15.864], [2.047, 0.185, 19.845], [9.396, 5.478, 14.748], [4.62, 2.437, 11.645], [8.835, 7.337, 15.102], [0.387, 2.737, 11.961], [6.33, 1.94, 16.55], [7.379, 3.317, 20.139], [3.173, 7.118, 14.254], [5.674, 0.557, 18.093], [0.937, 9.118, 16.584], [4.69, 5.526, 18.344], [7.775, 9.939, 11.916], [3.533, 3.613, 17.754], [4.512, 9.446, 10.107], [0.518, 1.832, 16.172], [4.679, 4.372, 11.833], [4.055, 10.134, 16.724], [4.394, 1.85, 16.102], [1.978, 3.563, 19.629], [8.746, 1.457, 13.987], [6.939, 3.343, 15.192], [5.792, 3.129, 18.145]]}, "structure_after_r2SCAN": {"cell_angstrom": [10.5, 10.5, 29.0], "elements": "O O O O Si O O Si O O O Si O O Si O O Si O O O O O O O O O O Si O Si O Si O O Si O Si O O O O Si O Si O O Si O O Si Si Si O O Si O O O O O Si Si O Si Si O Si Si Si O O O O O O O O O O O Hf Hf O Hf Hf O O O O O O O O O O O O O Hf O Hf O Hf O O O Hf O O O O Hf O O O O O Hf O Hf O Hf Hf Hf Hf Hf Hf Hf Hf O O O Hf Hf O O Hf O O O Hf O Hf O O O Sn Sn O Sn O Sn O Sn O O La O Sn O La O O O O O", "tags": "10111101010011110011001101001001100010001001010101010111000000010100100111211111222121211122212122222212121112221111221211211111212212222222111211111111111111111111111", "positions_angstrom": [[1.063, 1.946, 14.082], [8.316, 8.392, 5.222], [10.749, 2.047, 18.034], [3.072, 2.302, 12.471], [1.519, 1.877, 12.585], [8.993, 1.394, 10.811], [6.318, 6.711, 5.044], [8.804, 0.278, 14.8], [1.421, 1.264, 5.298], [6.671, 0.605, 9.822], [6.534, 1.057, 5.723], [5.37, 5.598, 5.735], [4.309, 1.635, 9.854], [4.402, 5.152, 9.368], [8.631, 8.782, 11.283], [0.622, 7.599, 15.678], [9.181, 1.003, 5.364], [1.27, 0.757, 8.595], [8.307, 7.357, 12.039], [0.922, 1.971, 9.589], [0.269, 9.429, 5.498], [5.67, 9.144, 5.53], [8.531, 4.687, 12.273], [3.323, 7.488, 8.856], [2.613, 5.385, 7.339], [6.727, 5.749, 10.616], [7.86, 4.992, 7.9], [8.038, 2.604, 7.08], [5.139, 5.601, 10.755], [3.978, 0.631, 5.499], [2.709, 4.539, 5.954], [9.2, 6.033, 9.98], [3.671, 8.16, 10.305], [3.137, 3.019, 6.252], [5.168, 0.045, 7.796], [8.206, 8.943, 8.123], [2.585, 5.812, 14.709], [0.126, 0.5, 5.881], [1.202, 4.577, 5.362], [2.591, 0.856, 7.668], [1.395, 0.378, 11.945], [9.595, 8.329, 7.544], [6.825, 8.054, 5.805], [4.517, 7.054, 11.141], [2.78, 1.459, 6.167], [1.264, 9.909, 9.458], [8.992, 4.563, 5.56], [8.204, 5.883, 11.278], [10.44, 6.802, 5.57], [6.524, 1.905, 12.06], [10.389, 5.257, 6.043], [1.168, 9.569, 11.046], [3.793, 6.082, 8.179], [10.233, 8.949, 11.419], [9.371, 3.558, 9.546], [7.484, 0.901, 11.193], [3.939, 5.173, 5.067], [8.042, 10.459, 7.557], [7.034, 8.044, 7.434], [0.086, 0.824, 7.494], [4.993, 6.322, 7.136], [9.786, 8.22, 5.929], [7.77, 4.099, 6.55], [8.226, 8.772, 9.712], [9.235, 4.966, 8.769], [5.146, 0.323, 9.371], [6.305, 4.276, 5.892], [5.329, 0.082, 6.173], [10.145, 2.495, 10.456], [7.97, 1.132, 6.445], [10.423, 5.112, 7.677], [2.364, 8.481, 11.218], [8.289, 7.283, 16.26], [10.43, 3.919, 19.96], [6.237, 7.37, 23.608], [10.405, 7.29, 19.823], [5.465, 8.71, 17.897], [10.411, 0.324, 20.014], [5.225, 3.842, 20.054], [8.213, 9.101, 18.15], [9.0, 2.118, 21.846], [2.28, 9.115, 23.234], [4.866, 0.366, 22.135], [9.937, 0.409, 16.017], [10.114, 3.868, 22.135], [9.223, 3.815, 18.321], [6.278, 5.613, 21.652], [2.49, 5.965, 17.645], [3.144, 8.818, 15.056], [7.321, 0.386, 15.527], [8.679, 7.364, 23.661], [3.428, 0.366, 23.659], [3.751, 5.616, 21.847], [10.502, 5.516, 17.822], [0.987, 7.368, 23.606], [2.21, 0.583, 16.359], [6.237, 3.866, 23.61], [1.03, 9.114, 21.65], [3.428, 3.866, 23.662], [2.279, 5.616, 23.234], [8.679, 0.365, 23.659], [7.532, 9.115, 23.236], [5.163, 7.386, 20.082], [2.28, 2.114, 23.235], [2.489, 7.335, 19.88], [1.028, 5.616, 21.648], [5.18, 0.342, 19.842], [1.489, 9.176, 19.576], [9.116, 9.329, 14.091], [3.751, 2.117, 21.846], [9.002, 9.115, 21.846], [8.999, 5.617, 21.844], [1.148, 5.371, 15.978], [8.223, 1.976, 17.681], [2.808, 8.872, 17.824], [7.606, 7.234, 19.662], [8.678, 3.867, 23.662], [6.278, 2.108, 21.653], [4.01, 7.314, 18.461], [1.027, 2.107, 21.65], [6.527, 5.389, 19.496], [7.734, 0.428, 19.733], [7.53, 2.114, 23.237], [6.648, 9.078, 19.486], [8.984, 7.18, 18.176], [1.325, 5.654, 19.467], [1.423, 2.067, 19.686], [9.257, 0.284, 18.348], [4.865, 3.867, 22.139], [6.584, 2.133, 19.6], [3.428, 7.365, 23.66], [6.279, 9.114, 21.652], [10.756, 9.273, 17.93], [10.116, 0.367, 22.133], [7.531, 5.616, 23.237], [3.751, 9.116, 21.845], [0.988, 3.868, 23.604], [4.866, 7.368, 22.136], [6.238, 0.367, 23.608], [0.987, 0.366, 23.606], [2.042, 3.587, 16.294], [9.058, 3.671, 13.968], [8.017, 5.381, 18.043], [10.116, 7.366, 22.133], [9.994, 3.574, 15.852], [2.441, 0.415, 19.584], [10.033, 5.621, 14.406], [4.726, 2.554, 11.542], [9.361, 7.472, 14.723], [0.42, 2.906, 11.843], [6.89, 2.325, 16.104], [7.86, 3.706, 19.836], [3.953, 7.114, 14.204], [4.953, 1.304, 18.606], [1.543, 9.211, 16.31], [5.195, 5.753, 18.005], [7.705, 9.958, 11.918], [3.963, 3.786, 17.639], [4.542, 9.505, 10.114], [0.83, 2.011, 16.047], [4.806, 4.465, 11.845], [4.604, 10.284, 16.426], [4.965, 1.889, 15.954], [2.4, 3.789, 19.396], [8.91, 1.618, 13.876], [7.363, 3.741, 14.856], [6.203, 3.239, 17.754]]}, "run_times": ["melt and quench of 2 cells with the learned potential PET-MAD, 64 runs (167 atoms): 2,199 to 6,487 s each on 4 vCPUs (AMD EPYC, Intel Xeon).", "r²SCAN relaxation, 127 runs (167 atoms): 126 to 1,233 s each on 16 vCPUs (AMD EPYC, Intel Xeon).", "HSE06 single point, 4 runs (167 atoms): 661 to 1,401 s each on 16 vCPUs (AMD EPYC, Intel Xeon)."]}